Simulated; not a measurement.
{"formula": "NaMnInBr4", "space_group": "P2_1/m", "property": "relaxed structure and formation energy", "method": {"name": "r²SCAN+U+rVV10 (U = 1.7 eV on Mn)", "program": "dft", "known_error": "On oxides and halides with a U in our tests, it missed measured formation enthalpies by 0.03 eV per atom and volumes by 2% on average. Its competing phases and elements may have used any of our builds. Put on one zero, their energies agreed within 0.13 meV per atom in nine of ten, but about one magnetic run in fifty ended in another state."}, "notes": ["A learned potential took the relaxation's first steps, and DFT finished it. No distortion of lower symmetry was looked for, except any that an order of spins or orbitals brings, so the crystal may be unstable against one.", "The hull is built from a list of measured and predicted phases of these elements, in the same method. Most of those were relaxed by a learned potential and then loosely by DFT, which in a few left the potential's cell as it was.", "The energies of the metals with a U, and of O₂, F₂ and Cl₂, each have a shift that is fitted to measured formation enthalpies.", "A label such as Br1 counts that element's sites, in the structure's order.", "The formation energy is relative to bcc Na, Mn's fitted energy, fcc In and solid Br₂.", "Our list of phases has no other structure of this formula, so none was compared.", "Its gap is called direct or indirect in the zone of the magnetic cell, which is twice as large as the crystal's primitive cell and folds its bands.", "In our tests on five chlorides and bromides, the gap in r²SCAN with a U was up to 1.5 eV too narrow.", "r²SCAN+U+rVV10 can choose the wrong magnetic order, or give one to a crystal that really has none."], "values": {"formation_energy_eV_per_atom": -1.192, "energy_above_hull_meV_per_atom": 75, "band_gap_eV": 3.27, "gap_is_direct": false, "least_direct_gap_eV": 3.5, "density_g_per_cm3": 3.95, "volume_Å3_per_atom": 30.76, "magnetic_order": "antiferromagnetic", "kind_of_order_is_decided_in_this_method": true, "net_moment_μB_per_formula_unit": 0.0, "dimensions_of_bonding": 3, "is_polar": false, "nearest_neighbours_Å": {"Mn–Br": 2.49, "Na–Br": 2.93, "In–Br": 3.14}, "neighbours": {"Na": "6 Br at 2.93 to 3.11 Å [NaBr₆ trigonal prism]", "Mn": "4 Br (2 at 2.49 and 2 at 2.51 Å) [MnBr₄ tetrahedron, angles 98 to 112°]", "In": "6 Br at 3.14 to 3.41 Å [distorted InBr₆ trigonal prism; 2 more Br at 3.91 Å]", "Br1": "1 Mn at 2.49 Å, 1 Na at 2.93 Å and 1 In at 3.14 Å", "Br2": "1 Mn at 2.49 Å, 1 Na at 3.10 Å and 1 In at 3.24 Å", "Br3": "1 Mn at 2.51 Å, 2 Na at 3.03 and 3.11 Å and 2 In at 3.40 and 3.41 Å"}, "shortest_distances_of_other_pairs_Å": {"Na–Mn": 3.65, "Mn–In": 3.87}, "lowest_mixture_of_other_formulas": [{"formula": "MnInBr3", "space_group": "Pnma", "share_of_atoms": 0.714, "formation_energy_eV_per_atom": -1.054, "structure_is_from": "the Materials Project"}, {"formula": "NaBr", "space_group": "Fm-3m", "share_of_atoms": 0.286, "formation_energy_eV_per_atom": -1.8, "structure_is_from": "the Materials Project"}], "energy_above_that_mixture_meV_per_atom": 75}, "structure": {"cell": {"a": 7.051, "b": 7.345, "c": 8.708, "beta": 107.26}, "sites": [["Na", "2e", 0.2243, 0.25, 0.0605], ["Mn", "2e", 0.7666, 0.25, 0.1799], ["In", "2e", 0.229, 0.25, 0.5551], ["Br", "2e", 0.5364, 0.25, 0.9007], ["Br", "2e", 0.5729, 0.25, 0.3769], ["Br", "4f", -0.0117, 0.0076, 0.774]], "relaxed_in": "r²SCAN+U+rVV10 (U = 1.7 eV on Mn)", "before_relaxation": {"source": "a calculated one from the Alexandria database", "space_group": "P2_1/m", "cell": {"a": 7.287, "b": 7.655, "c": 8.798, "beta": 106.7}, "sites": [["Na", "2e", 0.2198, 0.25, 0.0579], ["Mn", "2e", 0.7562, 0.25, 0.179], ["In", "2e", 0.234, 0.25, 0.5629], ["Br", "2e", 0.5391, 0.25, 0.9042], ["Br", "2e", 0.5536, 0.25, 0.362], ["Br", "4f", 0.0106, 0.0002, 0.7739]]}}, "notes_on_the_results": {"notes": ["Through its 6 Br, Na shares faces with 2 In, edges with 2 Na and 2 Mn, and corners with 2 Mn and 4 In. Through its 4 Br, Mn shares edges with 2 Na and 1 In, and corners with 2 Na and 4 In. Through its 6 Br, In shares faces with 2 Na, edges with 1 Mn and 2 In, and corners with 4 Na and 4 Mn.", "Occupations of the d shells' natural orbitals, out of 1 for each spin, with U = 1.7 eV on Mn: Mn, majority 1.00 × 3, 0.99 × 2 and minority 0.09, 0.08, 0.07, 0.04, 0.03."]}, "run_times": {"relaxation_and_ground_state": ["The learned potential PET-OMat, first guess at the structure, which DFT may not use (14 atoms): 16 s on 4 vCPUs (Intel Xeon).", "r²SCAN+U+rVV10 single point, 5 runs (14 atoms, 24 k-points, spin-polarised): from 20 s (light settings) to 34 s on 4 vCPUs (Intel Xeon), summing to 1.9 min.", "r²SCAN+U+rVV10 single point, 8 runs (28 atoms, 12 k-points, spin-polarised, light settings): 6 to 19 s each on 16 vCPUs, summing to 1.8 min.", "r²SCAN+U+rVV10 relaxation, 4 runs (spin-polarised): from 21 s (14 atoms, 96 k-points, 2 steps) to 36 s (28 atoms, 48 k-points, 2 steps) on 16 vCPUs (Intel Xeon), summing to 1.8 min.", "r²SCAN+U+rVV10 single point with band energies, 2 runs (28 atoms, 48 k-points, spin-polarised): 61 s (bands at 19 k-points) and 94 s (bands at 60 k-points) on 16 vCPUs (Intel Xeon).", "Together these used 1.8 vCPU-hours."]}}